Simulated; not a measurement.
{"what": "Decomposition of AlH2(hfac) in the gas", "formula": "AlC5H3O2F6", "abbreviations": {"hfac": "hexafluoroacetylacetonate, C5HO2F6"}, "about": "The first step by which one uncharged molecule falls into two, in the gas, which competes with atomic layer deposition. Routes of several steps, chains of radicals, reactions between molecules and those on surfaces weren't searched, and any of them can be far faster. The molecule is a precursor, a co-reactant or a possible by-product of a cycle that deposits a conductor, and may never have been made. Formulas show which atoms are joined, and no multiple bonds.", "method": {"program": "The DFT code, in Gaussian basis sets, with all electrons and scalar relativity (X2C), but for the values that are marked as in plane waves.", "search": "The learned potential OrbMol-v2 searched each species' shapes, conformers and spins. It also ranked the breaking of every bond outside a ring, and the usual eliminations, in which an atom or group moves through a ring of up to six to another that then leaves. It sought the saddles of up to six with low products. DFT followed the loss of each ligand from a metal, and what the potential found likeliest of the rest. Retro-ene steps, those that break two bonds of a ring, and most within one alkyl group weren't searched.", "structures": "The lowest few forms of each low spin, and the saddles, were relaxed in PBE0-D3(BJ), which also gave the harmonic vibrations. That used x2c-TZVPPall on C and H, and the energies' basis on other atoms.", "energies": "Single points on those structures, each with a search for lower electronic states, in x2c-TZVPPall (quadruple zeta from K on) with added diffuse functions, and with no counterpoise correction. Open shells are unrestricted, and so is a singlet where that lowers it. Each species has the spin that is lowest in ωB97M-V, which is the main method, and a saddle has the molecule's. ωB97M(2) is a double hybrid, which can fail badly for a partly filled d shell.", "CCSD(T)": "On restricted Hartree–Fock orbitals, in x2c-TZVPPall, plus MP2's change on going to x2c-QZVPPall with added diffuse functions. Hf to Hg instead have cc-pwCVTZ-PP and cc-pwCVQZ-PP, with core potentials. The valence is correlated, with any shells just under it. It isn't extrapolated to a complete basis.", "plane_waves": "Four functionals that are used on metals' surfaces are shown for comparison, and enter no rate. They are PAW single points on the same structures and spins, with 10 Å or more between periodic images, and cutoffs centred on 510 or 570 eV. RPBE has no dispersion, and optB88-vdW is close kin to rev-vdW-DF2, so their agreement shows little.", "thermal_terms": "An ideal gas of rigid rotors with unscaled harmonic vibrations, in one conformer. The entropy of modes under about 100 cm⁻¹ is damped by Grimme's formula. All the methods share these terms, and the spin–orbit shift.", "charges_and_bond_orders": "Intrinsic charges come from the DFT code's own form of intrinsic atomic orbitals, and bond orders are Wiberg–Mayer indices in similar orbitals.", "rates": "A channel with a saddle has transition-state theory's rate, with no tunnelling. One without is a rough ceiling, as no path was calculated: the equilibrium constant, times the rate at which its products would rejoin at every collision of hard spheres 5 Å across. That ceiling and kT/h cap every channel. A barrier to rejoining, a change of spin or the need to line up can make the real rate lower by powers of ten. Each is then slowed to 100 Pa of N2 by Lindemann and Hinshelwood's formula, with strong collisions and harmonic states. They're forward rates alone, and an error of 10 kJ/mol changes one 8-fold at 300 °C. The shared entropies' error can be tenfold too, and isn't in the spread."}, "check_against_measurements": "On 36 measured main-group bond enthalpies (nearly all to H, halogens or alkyls, and none of them to Ga or In), ωB97M-V is off by a mean of 10 kJ/mol (3.1%), and passes the marks that were set beforehand. A check on 9 measured activation energies (of β-hydride elimination from alkyls of B, Al and Ga, and of the decay of SiH4, Si2H6 and GeH4) missed its marks, as only 5 gave a saddle in PBE0. With ωB97M-V added for such saddles, 9 of the same cases give one, and ωB97M-V is off by a mean of 10 kJ/mol (6.3%), and most on Si2H6, whose saddle lies under its products. Its changes between like molecules are 83% off, and too few are clear for a verdict. Those had too few cases like this molecule's fastest channel to check it. Against 5 measured rates of silanes' and aluminium alkyls' eliminations at high pressure, the rates were off by a mean factor of 18.1 in ωB97M-V, 19.8 in PBE0-D3(BJ) and 86.0 in r²SCAN-D4. As free-energy barriers, in ωB97M-V, 8 differences between them of over 0.2 eV (0.68 on average) were 29% off, and 100% had the right sign. So ωB97M-V missed our pass mark (tenfold, with differences under 50% off and 85% right in sign). No transition metal's rate was checked, nor the slowing at low pressure.", "searched": {"starts_of_the_molecule": 28, "channels_ranked_by_the_learned_potential": 12, "saddles_sought": 3, "saddles_that_it_found": 3}, "doubts": ["Some of these results are doubtful; see the notes after them."], "channels": [{"reaction": "AlH2(hfac) → AlH(hfac) + H", "how": "a ligand leaves the metal", "products_less_the_molecule": {"enthalpy_at_298_K_kJ_per_mol": {"ωB97M-V": 267.8, "PBE0-D3(BJ)": 256.4, "r²SCAN-D4": 261.2, "ωB97M(2)": 273.8, "CCSD(T)": 265.9}, "agreement": "They agree on its sign, and span 17 kJ/mol, or 6% of ωB97M-V's.", "the_same_in_plane_waves": {"rev-vdW-DF2": 273.5, "r²SCAN+rVV10": 259.9, "optB88-vdW": 273.3, "RPBE": 261.3}, "PBE0-D3(BJ)_entropy_at_298_K_and_1_bar_J_per_mol_K": 106}, "ceiling_on_the_forward_rate_at_300_°C": {"log10_per_s_in_100_Pa_of_N2": {"ωB97M-V": -8.2, "PBE0-D3(BJ)": -7.1, "r²SCAN-D4": -7.5, "ωB97M(2)": -8.7, "CCSD(T)": -8.0}, "in_ωB97M-V": {"at_high_pressure": {"log10_per_s": -8.2, "Arrhenius_energy_kJ_per_mol": 269, "log10_of_the_prefactor_per_s": 16.4}, "log10_of_the_share_of_10_Pa_of_this_reactant_that_this_step_alone_would_split_at_equilibrium": -7.3}}}, {"reaction": "AlH2(hfac) → Al(hfac) + H2", "how": "H and H join and leave the same Al", "products_less_the_molecule": {"enthalpy_at_298_K_kJ_per_mol": {"ωB97M-V": 126.3, "PBE0-D3(BJ)": 134.6, "r²SCAN-D4": 146.9, "ωB97M(2)": 128.4, "CCSD(T)": 132.0}, "agreement": "They agree on its sign, and span 21 kJ/mol, or 16% of ωB97M-V's.", "the_same_in_plane_waves": {"rev-vdW-DF2": 114.5, "r²SCAN+rVV10": 148.4, "optB88-vdW": 118.1, "RPBE": 107.1}, "PBE0-D3(BJ)_entropy_at_298_K_and_1_bar_J_per_mol_K": 124}, "saddle": {"notes": "It's the lowest of 40 tries with the learned potential, refined in ωB97M-V. It was followed downhill to both sides in ωB97M-V. PBE0-D3(BJ) gave no saddle, so for this barrier the molecule's structure and vibrations are ωB97M-V's too.", "over_the_molecule": {"enthalpy_at_298_K_kJ_per_mol": {"ωB97M-V": 324.4, "PBE0-D3(BJ)": 304.6, "r²SCAN-D4": 299.4, "ωB97M(2)": 332.7, "CCSD(T)": 313.2}, "agreement": "They agree on its sign, and span 33 kJ/mol, or 10% of ωB97M-V's.", "the_same_in_plane_waves": {"rev-vdW-DF2": 282.0, "r²SCAN+rVV10": 298.0, "optB88-vdW": 288.5, "RPBE": 285.9}, "ωB97M-V_entropy_at_298_K_and_1_bar_J_per_mol_K": 6}, "in_ωB97M-V": {"imaginary_wavenumber_cm⁻¹": 1431, "breaking": [{"bond": "Al–H", "length_Å": 1.564, "PBE0_order": 0.75}, {"bond": "Al–H", "length_Å": 1.85, "PBE0_order": 0.68}], "forming": [{"bond": "H–H", "length_Å": 1.297, "PBE0_order": 0.21}], "atoms_Å": "Al 0.000 0.000 0.000; H 0.192 -1.090 1.483; H -0.956 -0.739 0.993; O 1.277 -0.972 -0.930; C 2.507 -0.980 -0.650; C 3.166 -0.124 0.223; H 4.222 -0.233 0.392; C 2.480 0.952 0.773; O 1.250 1.206 0.651; C 3.245 2.015 1.575; F 4.521 1.669 1.767; F 3.221 3.175 0.911; F 2.673 2.194 2.763; C 3.303 -2.037 -1.430; F 2.766 -3.242 -1.247; F 4.580 -2.081 -1.044; F 3.269 -1.749 -2.734"}}, "forward_rate_at_300_°C": {"log10_per_s_in_100_Pa_of_N2": {"ωB97M-V": -16.2, "PBE0-D3(BJ)": -14.4, "r²SCAN-D4": -13.9, "ωB97M(2)": -17.0, "CCSD(T)": -15.2}, "in_ωB97M-V": {"at_high_pressure": {"log10_per_s": -16.2, "Arrhenius_energy_kJ_per_mol": 328, "log10_of_the_prefactor_per_s": 13.7}, "log10_of_the_share_of_10_Pa_of_this_reactant_that_this_step_alone_would_split_at_equilibrium": -0.5}}}, {"reaction": "AlH2(hfac) → AlH2 + hfac", "how": "a ligand leaves the metal", "products_less_the_molecule": {"enthalpy_at_298_K_kJ_per_mol": {"ωB97M-V": 579.8, "PBE0-D3(BJ)": 560.0, "r²SCAN-D4": 563.8, "ωB97M(2)": 576.3, "CCSD(T)": 572.9}, "agreement": "They agree on its sign, and span 20 kJ/mol, or 3% of ωB97M-V's.", "the_same_in_plane_waves": {"rev-vdW-DF2": 555.6, "r²SCAN+rVV10": 567.8, "optB88-vdW": 556.6, "RPBE": 506.7}, "PBE0-D3(BJ)_entropy_at_298_K_and_1_bar_J_per_mol_K": 199}, "ceiling_on_the_forward_rate_at_300_°C": {"log10_per_s_in_100_Pa_of_N2": {"ωB97M-V": -32.6, "PBE0-D3(BJ)": -30.8, "r²SCAN-D4": -31.1, "ωB97M(2)": -32.3, "CCSD(T)": -31.9}, "in_ωB97M-V": {"at_high_pressure": {"log10_per_s": -32.6, "Arrhenius_energy_kJ_per_mol": 578, "log10_of_the_prefactor_per_s": 20.1}, "log10_of_the_share_of_10_Pa_of_this_reactant_that_this_step_alone_would_split_at_equilibrium": -19.2}}}], "these_channels_together": {"conditions": "10 Pa of the vapour in 100 Pa of N2. In ωB97M-V at 300 °C the fastest is AlH2(hfac) → AlH(hfac) + H, which has only a ceiling. It's for single molecules, with no oligomer counted.", "fastest_of_them_at_300_°C": "the same in every method", "log10_of_the_ceiling_on_the_forward_rate_per_s": {"100 °C": {"ωB97M-V": -21.3, "PBE0-D3(BJ)": -19.7, "r²SCAN-D4": -20.3, "ωB97M(2)": -22.1, "CCSD(T)": -21.0}, "200 °C": {"ωB97M-V": -13.3, "PBE0-D3(BJ)": -12.1, "r²SCAN-D4": -12.6, "ωB97M(2)": -14.0, "CCSD(T)": -13.1}, "300 °C": {"ωB97M-V": -8.2, "PBE0-D3(BJ)": -7.1, "r²SCAN-D4": -7.5, "ωB97M(2)": -8.7, "CCSD(T)": -8.0}, "400 °C": {"ωB97M-V": -4.5, "PBE0-D3(BJ)": -3.6, "r²SCAN-D4": -4.0, "ωB97M(2)": -5.0, "CCSD(T)": -4.3}}, "spread_across_methods_in_powers_of_ten": {"100 °C": 2.4, "200 °C": 1.9, "300 °C": 1.6, "400 °C": 1.3}, "°C_at_which_the_ceiling_on_the_forward_rate_reaches_0.01_per_s": {"ωB97M-V": 490, "PBE0-D3(BJ)": 460, "r²SCAN-D4": 470, "ωB97M(2)": 510, "CCSD(T)": 485}, "°C_at_which_AlH2(hfac) → AlH(hfac) + H_alone_would_split_1%_of_10_Pa_of_its_reactant_at_equilibrium": {"ωB97M-V": 730, "PBE0-D3(BJ)": 690, "r²SCAN-D4": 705, "ωB97M(2)": 755, "CCSD(T)": 725}}, "species": [{"species": "AlH2(hfac)", "spin_in_ωB97M-V": "singlet", "in_PBE0-D3(BJ)": {"ligands": [{"ligand": "H", "count": 2, "distances_Å": {"Al–H": [1.576]}, "summed_bond_order": 0.9, "intrinsic_charge_e": -0.26}, {"ligand": "hfac", "count": 1, "distances_Å": {"Al–O": [1.863, 1.863]}, "summed_bond_order": 0.92, "intrinsic_charge_e": -0.43}], "centre's_charge_e": {"intrinsic": 0.94, "Bader": 2.37}, "dipole_moment_D": 2.09, "highest_filled_level_eV": -8.0, "orbital_gap_eV": 4.37, "zero_point_energy_kJ_per_mol": 216.6, "entropy_at_298_K_J_per_mol_K": 476, "atoms_Å": "Al 0.000 0.000 0.000; H -0.554 0.404 -1.420; H -0.848 -0.668 1.149; O 1.565 -0.985 -0.232; C 2.737 -0.627 0.049; C 3.124 0.588 0.600; H 4.164 0.784 0.799; C 2.165 1.550 0.892; O 0.925 1.453 0.711; C 2.596 2.893 1.500; F 3.914 2.959 1.676; F 2.231 3.888 0.698; F 2.009 3.062 2.680; C 3.800 -1.688 -0.275; F 3.544 -2.803 0.402; F 5.026 -1.277 0.042; F 3.776 -1.966 -1.575"}}, {"species": "AlH(hfac)", "spin_in_ωB97M-V": "doublet", "in_PBE0-D3(BJ)": {"ligands": [{"ligand": "H", "count": 1, "distances_Å": {"Al–H": [1.551]}, "summed_bond_order": 0.93, "intrinsic_charge_e": -0.2}, {"ligand": "hfac", "count": 1, "distances_Å": {"Al–O": [1.711, 1.712]}, "summed_bond_order": 1.4, "intrinsic_charge_e": -1.12}], "centre's_charge_e": {"intrinsic": 1.32, "Bader": 2.41}, "atoms_Å": "Al 0.000 0.000 0.000; H -1.456 -0.191 -0.500; O 0.538 1.105 1.191; C 1.841 1.160 1.527; C 2.825 0.365 0.971; H 3.839 0.498 1.318; C 2.594 -0.588 -0.002; O 1.383 -0.858 -0.529; C 3.682 -1.430 -0.588; F 4.870 -1.153 -0.046; F 3.445 -2.738 -0.402; F 3.787 -1.245 -1.913; C 2.125 2.186 2.579; F 1.768 3.414 2.174; F 3.421 2.225 2.897; F 1.437 1.939 3.704"}}, {"species": "H", "spin_in_ωB97M-V": "doublet"}, {"species": "AlH2", "spin_in_ωB97M-V": "doublet", "in_PBE0-D3(BJ)": {"ligands": [{"ligand": "H", "count": 2, "distances_Å": {"Al–H": [1.601]}, "summed_bond_order": 0.94, "intrinsic_charge_e": -0.22}], "centre's_charge_e": {"intrinsic": 0.43, "Bader": 1.45}, "atoms_Å": "Al 0.000 0.000 0.000; H 0.896 1.289 0.314; H -1.083 0.102 -1.176"}}, {"species": "hfac", "spin_in_ωB97M-V": "doublet", "in_PBE0-D3(BJ)": {"bond_lengths_Å": {"C–O": [1.21], "C–C": [1.45, 1.55], "C–H": [1.08], "C–F": [1.32, 1.33, 1.34]}, "atoms_Å": "O 0.000 0.000 0.000; C 0.477 -0.516 -0.986; C -0.218 -1.626 -1.615; H -1.144 -1.882 -1.111; C 0.162 -2.397 -2.779; O 1.160 -2.242 -3.441; C -0.850 -3.508 -3.155; F -0.460 -4.177 -4.219; F -0.988 -4.362 -2.133; F -2.050 -2.968 -3.398; C 1.816 0.031 -1.541; F 2.754 -0.915 -1.517; F 2.228 1.045 -0.800; F 1.662 0.462 -2.792"}}, {"species": "Al(hfac)", "spin_in_ωB97M-V": "singlet", "in_PBE0-D3(BJ)": {"ligands": [{"ligand": "hfac", "count": 1, "distances_Å": {"Al–O": [1.948, 1.948]}, "summed_bond_order": 0.96, "intrinsic_charge_e": -0.47}], "centre's_charge_e": {"intrinsic": 0.47, "Bader": 0.95}, "atoms_Å": "Al 0.000 0.000 0.000; O 0.761 1.787 -0.153; C 0.354 2.813 -0.756; C -0.810 2.920 -1.505; H -1.068 3.849 -1.984; C -1.637 1.812 -1.627; O -1.445 0.678 -1.117; C -2.932 1.920 -2.445; F -3.981 1.689 -1.660; F -3.080 3.126 -2.993; F -2.929 1.017 -3.422; C 1.274 4.033 -0.608; F 1.377 4.367 0.675; F 0.815 5.091 -1.277; F 2.488 3.745 -1.069"}}, {"species": "H2", "spin_in_ωB97M-V": "singlet", "in_PBE0-D3(BJ)": {"bond_lengths_Å": {"H–H": [0.74]}, "atoms_Å": "H 0.000 0.000 0.000; H -0.017 0.678 -0.309"}}], "relaxed_again_in_plane_waves": {"method": "From the same search, relaxed in rev-vdW-DF2 with the spin held, and with vibrations by finite differences. Its entropy is harmonic, at 1 bar, with softer modes raised to 50 cm⁻¹.", "species": [{"species": "AlH2(hfac)", "in_rev-vdW-DF2": {"spin": "singlet", "entropy_at_298_K_J_per_mol_K": 492, "wavenumbers_cm⁻¹_(imaginary_as_negative)": "14 16 71 92 93 110 192 244 251 271 298 317 347 376 463 492 498 501 520 530 575 604 643 650 716 719 746 757 794 819 941 1090 1105 1108 1121 1134 1153 1212 1313 1461 1538 1614 1908 1913 3170"}}]}, "notes_on_the_results": {"doubts": ["The DFT code warned of the saddle of AlH2(hfac) → Al(hfac) + H2 in ωB97M-V (changed spin), so that method's value is less sure.", "The DFT code warned of the saddle of AlH2(hfac) → Al(hfac) + H2 in ωB97M(2) (changed spin), so that method's value is less sure.", "The DFT code warned of the saddle of AlH2(hfac) → Al(hfac) + H2 in r²SCAN-D4 (changed spin), so that method's value is less sure."]}, "run_times": ["search over shapes, conformers and spins, with the learned potential OrbMol-v2, 6 runs (2 to 17 atoms): 13 to 83 s each on 4 vCPUs (AMD EPYC, Intel Xeon).", "rev-vdW-DF2 relaxations and vibrations in plane waves, in the DFT code (17 atoms): 1,354 s on 8 vCPUs (AMD EPYC).", "single points in four functionals in plane waves, in the DFT code, 10 runs (1 to 17 atoms): 44 to 798 s each on 8 vCPUs (AMD EPYC).", "PBE0-D3(BJ) relaxations and vibrations, in the DFT code, 4 runs (14 to 17 atoms): 176 to 373 s each on 8 vCPUs (AMD EPYC).", "single points in four functionals, with PBE0's charges and bond orders, in the DFT code, 6 runs (14 to 17 atoms): 72 to 330 s each on 8 vCPUs (AMD EPYC).", "survey of the ways to fall apart, with the learned potential OrbMol-v2 (17 atoms): 77 s on 4 vCPUs (AMD EPYC).", "CCSD(T) in a triple-zeta basis, and MP2 in a quadruple-zeta one, in the DFT code, 6 runs (14 to 17 atoms): 25 to 55 s each on one H200.", "PBE0-D3(BJ) relaxations and vibrations, in the DFT code, 3 runs (1 to 3 atoms): 3 to 30 s each on 4 vCPUs (AMD EPYC).", "single points in four functionals, with PBE0's charges and bond orders, in the DFT code, 3 runs (1 to 3 atoms): 4 to 14 s each on 4 vCPUs (AMD EPYC).", "CCSD(T) in a triple-zeta basis, and MP2 in a quadruple-zeta one, in the DFT code, 3 runs (1 to 3 atoms): 2 to 6 s each on 4 vCPUs (AMD EPYC).", "search for a saddle point, with the learned potential OrbMol-v2, 3 runs (17 atoms): 240 to 296 s each on 4 vCPUs (AMD EPYC, Intel Xeon).", "PBE0-D3(BJ) saddle search and vibrations, in the DFT code (17 atoms): 633 s on 8 vCPUs (AMD EPYC).", "ωB97M-V saddle search, relaxations and vibrations, in the DFT code (17 atoms): 791 s on 16 vCPUs (AMD EPYC)."]}